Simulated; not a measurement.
{"formula": "FrSbF6", "space_group": "R-3", "property": "band gap", "method": {"name": "HSE06, without phonons or spin–orbit coupling, but for the values that name the coupling", "program": "dft"}, "notes": ["The change that spin–orbit coupling makes to the gap is from HSE06 made self-consistent with it.", "Coordinates of k are in the reciprocal axes of the conventional cell.", "The remaining notes are on the crystal's structure and ground state.", "Nearly all the compounds of Fr from which the hull is built are copies of like elements' compounds, so a missing competing phase is likelier than usual."], "structure": {"cell": {"a": 7.986, "c": 8.267}, "sites": [["Fr", "3a", 0, 0, 0], ["Sb", "3b", 0, 0, 0.5], ["F", "18f", 0.0484, 0.2121, 0.6344]], "relaxed_in": "r²SCAN", "starting_structure": "a guess, made by putting other elements into another crystal's structure, with its cell estimated from like compounds, by learned potentials and a fit to DFT's volumes"}, "values": {"band_gap_eV": 7.6, "gap_type": "indirect", "valence_top_at": "zone-boundary point k = (0.5, 0, 0.5)", "conduction_bottom_at": "Γ", "least_direct_gap_eV": 7.86, "least_direct_gap_at": "Γ", "band_gap_with_spin_orbit_eV": 7.0, "least_direct_gap_with_spin_orbit_eV": 7.03}, "ground_state": {"method": "r²SCAN", "program": "dft", "energy_above_hull_meV_per_atom": 0, "band_gap_eV": 6.29, "band_gap_with_spin_orbit_eV": 5.98, "magnetic_order": "none"}, "notes_on_the_results": {"on_the_method": {"known_error": "In our tests on 19 halides to which it gave over 6 eV, HSE06 was 2 eV narrower than the measured gap on average."}}, "run_times": {"this_property": ["HSE06 single point with band energies, 2 runs (8 atoms): 4 s (3×3×3 k-mesh, bands at 1 k-point) and 11 s (54 k-points, bands at 2 k-points) on 16 vCPUs (AMD EPYC).", "HSE06+SOC single point with band energies (8 atoms, 3×3×3 k-mesh, bands at 1 k-point): 50 s on 32 vCPUs (AMD EPYC).", "Together these used 31 vCPU-minutes."]}}